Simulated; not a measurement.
{"formula": "RaAu2(SO4)4", "space_group": "C2/m", "property": "electric field gradients and quadrupole couplings", "method": {"name": "r²SCAN", "program": "dft", "known_error": "These runs use's own PAW data, which differ from the ground state's."}, "notes": ["The gradients are for atoms at rest. Vzz is the tensor's principal value of largest size. A coupling is the size of eQVzz/h, for the isotope's tabulated quadrupole moment Q (Stone, IAEA, INDC(NDS)-0833, 2021). A site's number counts its element's sites in the structure's order.", "Spin–orbit coupling is left out, which can move the gradients at and beside Au. In our tests it moved some heavy elements' by next to nothing, and Bi's in Bi₂Se₃ by over half.", "We haven't compared a gradient at Ra with measurement, so the known error doesn't cover it.", "The remaining notes are on the crystal's structure and ground state.", "Nearly all the compounds of Ra from which the hull is built are copies of like elements' compounds, so a missing competing phase is likelier than usual.", "In our tests on compounds of Rh, Ir, Pd, Pt or Au with oxygen or a halogen, the gap in r²SCAN was typically 30 to 50% narrower than HSE06's, which may itself be too wide."], "caution": "Some of these results are doubtful; see the notes after them.", "values": {"sites": {"Ra": {"Vzz_1e21_V_per_m2": -9.97, "asymmetry": 0.43}, "Au1": {"Vzz_1e21_V_per_m2": 9.44, "asymmetry": 0.01, "Vzz_axis": "at 89° to its shortest bond (to O)", "isotope": "197Au", "quadrupole_coupling_size_MHz": 125, "highest_NQR_line_MHz": 62.4}, "Au2": {"Vzz_1e21_V_per_m2": 8.4, "asymmetry": 0.07, "Vzz_axis": "at 88° to its shortest bond (to O)", "isotope": "197Au", "quadrupole_coupling_size_MHz": 111, "highest_NQR_line_MHz": 55.6}, "S": {"Vzz_1e21_V_per_m2": -4.74, "asymmetry": 0.78, "isotope": "33S", "quadrupole_coupling_size_MHz": 7.95, "highest_NQR_line_MHz": 4.36}, "O1": {"Vzz_1e21_V_per_m2": 15.0, "asymmetry": 0.89, "isotope": "17O", "quadrupole_coupling_size_MHz": 9.27, "highest_NQR_line_MHz": 2.5}, "O2": {"Vzz_1e21_V_per_m2": 12.2, "asymmetry": 0.07, "isotope": "17O", "quadrupole_coupling_size_MHz": 7.58, "highest_NQR_line_MHz": 2.27}, "O3": {"Vzz_1e21_V_per_m2": 15.0, "asymmetry": 0.92, "isotope": "17O", "quadrupole_coupling_size_MHz": 9.28, "highest_NQR_line_MHz": 2.49}, "O4": {"Vzz_1e21_V_per_m2": 12.2, "asymmetry": 0.11, "isotope": "17O", "quadrupole_coupling_size_MHz": 7.53, "highest_NQR_line_MHz": 2.25}}}, "structure": {"cell": {"a": 9.905, "b": 9.169, "c": 9.385, "beta": 112.37}, "sites": [["Ra", "2a", 0, 0, 0], ["Au", "2c", 0, 0, 0.5], ["Au", "2d", 0, 0.5, 0.5], ["S", "8j", 0.1564, 0.2495, 0.7217], ["O", "8j", 0.0216, 0.3484, 0.6604], ["O", "8j", 0.1364, 0.1648, 0.8414], ["O", "8j", 0.1557, 0.1512, 0.5889], ["O", "8j", 0.2111, 0.1668, 0.2362]], "relaxed_in": "r²SCAN", "starting_structure": "a guess, made by putting other elements into another crystal's structure, with its cell estimated from like compounds, by learned potentials and a fit to DFT's volumes"}, "ground_state": {"method": "r²SCAN", "program": "dft", "energy_above_hull_meV_per_atom": 0, "magnetic_order": "none"}, "notes_on_the_results": {"notes": ["By Löwdin's projections in the DFT code, Au1's d orbitals hold 9.00 electrons, and dxy + dx²−y² − (dxz + dyz)/2 − dz² is −0.73, with z along the axis of Vzz; Au2's d orbitals hold 8.99 electrons, and dxy + dx²−y² − (dxz + dyz)/2 − dz² is −0.73, with z along the axis of Vzz. These counts move charge from anions to cations, so they compare only between sites with like neighbours, and to about 0.03 electron. A positive imbalance makes Vzz more positive, but uneven p orbitals, which aren't counted, often outweigh it.", "The gradient at Au1 and Au2 is less sure than the known error says. Those of linear gold(I) were 11 to 38% too small, and those of square-planar gold(III) up to 1.9 mm/s off, most of all where the measured one is near zero.", "Where the asymmetry is near 1, Vzz's sign and axis say little."]}, "run_times": {"this_property": ["r²SCAN single point with electric field gradients (23 atoms, 96 k-points): 36 s on 4 vCPUs (Intel Xeon).", "r²SCAN single point (23 atoms, 96 k-points): 27 s on 16 vCPUs (Intel Xeon).", "Together these used 9.6 vCPU-minutes."]}}